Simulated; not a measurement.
{"formula": "K3Ca2PaS6", "space_group": "C2/m", "property": "band gap", "method": {"name": "HSE06, without phonons or spin–orbit coupling, but for the values that name the coupling", "program": "dft", "known_error": "In our three tests on gaps that end in an empty f level, HSE06 without spin–orbit coupling lay 0 to 1.1 eV above the measured optical gap."}, "notes": ["The change that spin–orbit coupling makes to the gap is from HSE06 made self-consistent with it.", "Coordinates of k are in the reciprocal axes of the conventional cell.", "The remaining notes are on the crystal's structure and ground state.", "Few compounds of Pa have been made, so a missing competing phase is likelier than usual."], "values": {"band_gap_eV": 3.56, "gap_type": "direct", "valence_top_at": "zone-boundary point k = (0, 1, 0.5)", "conduction_bottom_at": "zone-boundary point k = (0, 1, 0.5)", "least_direct_gap_eV": 3.56, "band_gap_with_spin_orbit_eV": 3.46, "least_direct_gap_with_spin_orbit_eV": 3.46}, "structure": {"cell": {"a": 7.068, "b": 12.234, "c": 7.612, "beta": 108.01}, "sites": [["K", "2a", 0, 0, 0], ["K", "4g", 0, 0.3278, 0], ["Ca", "4h", 0, 0.1662, 0.5], ["Pa", "2d", 0, 0.5, 0.5], ["S", "4i", 0.2558, 0, 0.7059], ["S", "8j", 0.2253, 0.3429, 0.7048]], "relaxed_in": "r²SCAN+rVV10", "starting_structure": "a calculated one from the Alexandria database"}, "ground_state": {"method": "r²SCAN+rVV10", "program": "dft", "energy_above_hull_meV_per_atom": 0, "band_gap_eV": 2.47, "band_gap_with_spin_orbit_eV": 2.36, "magnetic_order": "none"}, "notes_on_the_results": {"notes": ["The valence bands are as high at the zone-boundary point k = (0.5, 0.5, −0.5), to within 0.01 eV."]}, "run_times": {"this_property": ["HSE06 single point with band energies, 2 runs (12 atoms): 98 s (36 k-points, bands at 4 k-points) and 1.9 min (18 k-points, bands at 3 k-points) on 16 vCPUs (AMD EPYC).", "HSE06+SOC single point with band energies (12 atoms, 18 k-points, bands at 3 k-points): 5.9 min on 16 vCPUs (AMD EPYC).", "Together these used 2.5 vCPU-hours."]}}